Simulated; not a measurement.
{"formula": "Rb3Cu2Cl7", "space_group": "Ccce", "property": "effective masses", "method": {"name": "r²SCAN+rVV10 without spin–orbit coupling or phonons, as the bare bands' conductivity masses, averaged over each edge's carriers at 300 K", "program": "The DFT code and BoltzTraP2 26.3.1", "known_error": "We have no test on magnets or on bands as narrow as its electrons', whose masses depend strongly on the functional, and whose real carriers often hop as small polarons."}, "notes": ["A carrier's mass is the harmonic mean over directions.", "The distance to the next band is the least at one k-point, among the states within 0.1 eV of the edge.", "The moments are held in their order, which a real crystal may have lost at 300 K. Another order, even of nearly the same energy, can halve or double a heavy mass.", "Values are capped at 50 mₑ. A heavier mass is only rough, and the interpolation's noise can make it far too light.", "Coordinates of k are in the reciprocal axes of the conventional cell.", "The remaining notes are on the crystal's structure and ground state.", "Without a U, the gap in r²SCAN+rVV10 of a compound with moments on an open d shell can be several times too narrow.", "r²SCAN+rVV10 can choose the wrong magnetic order, or give one to a crystal that really has none."], "caution": "Some of these results are doubtful; see the notes after them.", "values": {"electron_mass_mₑ": 3.7, "electron_masses_by_direction_mₑ": {"along c": 2.5, "along a": 2.6, "along b": 41}, "electron_density_of_states_mass_mₑ": 8.9, "effective_density_of_conduction_states_at_300_K_per_cm3": 6.7e+20, "conduction_bottom_at": "near k = (0, 1, 0.45)", "distance_to_the_next_conduction_band_of_its_spin_eV": 0.0, "hole_mass_mₑ": 1.1, "hole_masses_by_direction_mₑ": {"along a": 0.7, "along c": 0.7, "along b": "over 50"}, "hole_density_of_states_mass_mₑ": 1.6, "effective_density_of_valence_states_at_300_K_per_cm3": 5e+19, "valence_top_at": "zone-boundary point k = (0, 1, 0)", "distance_to_the_next_valence_band_of_its_spin_eV": 0.63}, "structure": {"origin_choice": 2, "cell": {"a": 7.052, "b": 24.9, "c": 7.052}, "sites": [["Rb", "4a", 0, 0.25, 0.25], ["Rb", "8f", 0, 0.0703, 0.25], ["Cu", "8f", 0, 0.6543, 0.25], ["Cl", "4b", 0, 0.25, 0.75], ["Cl", "8f", 0, 0.5603, 0.25], ["Cl", "16i", 0.2255, 0.1572, 0.5245]], "relaxed_in": "r²SCAN+rVV10", "starting_structure": "a measured one from the Crystallography Open Database"}, "ground_state": {"method": "r²SCAN+rVV10", "program": "dft", "energy_above_hull_meV_per_atom": 0, "magnetic_order": "antiferromagnetic"}, "notes_on_the_results": {"notes": ["Holes, whose edge lies at the zone-boundary point k = (0, 1, 0): 0.70 mₑ along a, 0.70 along c and 120 along b, with a harmonic mean of 1.05. Their density-of-states mass, with all bands and valleys, is 1.59 mₑ. At the edge's own wavevector, the next band of its spin lies 0.77 eV lower. Among the states within 0.1 eV of the edge, that vertical distance falls to about 0.63 eV.", "HSE06 puts the conduction bottom near k = (0.3, 0, 0), so the electrons' masses may differ from these.", "The gap of these bands, 0.63 eV, is well under HSE06's, 2.42, but HSE06 can overstate the gaps of such compounds, so either may be the nearer."]}, "run_times": {"this_property": ["r²SCAN+rVV10 single point with band energies, 7 runs (24 atoms, 64 k-points, spin-polarised): from 32 s (bands at 2 k-points) to 5.1 min (bands at 165 k-points) on 16 vCPUs (AMD EPYC), summing to 22 min.", "BoltzTraP2, band interpolation and Boltzmann transport (24 atoms, 6 bands, 606 irreducible k-points): 7 s on 4 vCPUs (AMD EPYC).", "Together these used 5.9 vCPU-hours."]}}